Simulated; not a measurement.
{"formula": "LaPd5Sb", "space_group": "R-3", "property": "band gap", "method": {"name": "HSE06, without phonons or spin–orbit coupling, but for the values that name the coupling", "program": "dft", "known_error": "In our tests HSE06 closed several narrow gaps, of up to 0.3 eV, and an optical one of 0.75 eV. A zero can also be false where the real crystal has a lower symmetry."}, "values": {"band_gap_eV": 0.0, "band_gap_with_spin_orbit_eV": 0.0}, "structure": {"cell": {"a": 5.362, "c": 31.419}, "sites": [["La", "3a", 0, 0, 0], ["La", "3b", 0, 0, 0.5], ["Pd", "6c", 0, 0, 0.1662], ["Pd", "6c", 0, 0, 0.3144], ["Pd", "18f", 0.0015, 0.4597, 0.5743], ["Sb", "6c", 0, 0, 0.396]], "relaxed_in": "r²SCAN", "starting_structure": "a calculated one, made by putting other elements into a structure from the Materials Project or the Crystallography Open Database and relaxing it with the learned potential PET-OMat"}, "ground_state": {"method": "r²SCAN", "program": "dft", "energy_above_hull_meV_per_atom": 15, "band_gap_eV": 0.0, "band_gap_with_spin_orbit_eV": 0.0, "magnetic_order": "none"}, "notes_on_the_results": {"notes": ["When HSE06 is made self-consistent with spin–orbit coupling, there is still no gap."]}, "run_times": {"this_property": ["HSE06 single point with band energies (14 atoms, 50 k-points, bands at 11 k-points): 5.6 min on 16 vCPUs (AMD EPYC).", "r²SCAN+SOC single point with band energies (14 atoms, 108 k-points, with a search for the band edges over many further k-points): 69 s on 16 vCPUs (Intel Xeon).", "HSE06+SOC single point with band energies (14 atoms, 50 k-points, bands at 3 k-points): 7.0 min on 32 vCPUs (Intel Xeon).", "Together these used 5.6 vCPU-hours."]}}